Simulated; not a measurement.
{"formula": "Hg2TeS", "space_group": "P-4m2", "property": "surface energy and work function", "of": {"face": "(1 1 0)", "termination": "half a plane of Hg, with TeS at 1.56 Å beneath it as cut"}, "method": {"name": "r²SCAN+rVV10 on a slab", "program": "dft", "known_error": "In our r²SCAN tests, work functions were 0.2 eV too low on average and up to 0.7 (37 faces of 16 crystals), and five elements' mean surface energies within 21% of measurement; compounds' are untested."}, "notes": ["The surface stress is rough: in our test on one face of a metal, it went from 0.8 to 1.9 N/m with the mesh and the thickness.", "The cut leaves half of one plane on each side, and a face that ends in a whole plane can have very different values.", "The cut breaks 5.2 Hg–S (2.60 Å) and 5.2 Hg–Te (2.79 Å) bonds per nm², for the two new faces together.", "The slab is bare and stoichiometric. A learned potential (PET-OMat) chose its cut and starting positions, from which r²SCAN+rVV10 relaxed it. A reconstruction may have been missed, and no other thickness was tried.", "The values leave out spin–orbit coupling."], "caution": "Some of these results are doubtful; see the notes after them.", "values": {"surface_energy_J_per_m2": 0.19, "work_function_eV": null, "tensile_surface_stress_averaged_over_directions_N_per_m": 0.4, "outer_atoms_move_out_from_slab_middle_A": {"Hg": -1.36}}, "structure": {"cell": {"a": 4.406, "c": 6.179}, "sites": [["Hg", "2g", 0, 0.5, 0.278], ["Te", "1a", 0, 0, 0], ["S", "1c", 0.5, 0.5, 0.5]], "relaxed_in": "r²SCAN+rVV10", "starting_structure": "a calculated one from the Open Quantum Materials Database", "slab": {"atoms": 20, "thickness_A": 15.6, "surface_cell": {"a": 6.23, "b": 6.18, "gamma": 90.0}}}, "ground_state": {"method": "r²SCAN+rVV10", "program": "dft", "energy_above_hull_meV_per_atom": 53, "magnetic_order": "none"}, "notes_on_the_results": {"notes": ["The crystal has next to no gap, but the slab has one of 0.82 eV, and its Fermi level is taken at the middle of that. So its levels are unreliable, and aren't given as values.", "Relaxing moves Hg atoms by up to 1.4 Å, so the values are of a face that has rearranged, and may no longer end as it was cut.", "The atoms of so soft a crystal can stay where the learned potential left them, with forces under the limit, so the outer atoms' moves are unsure.", "The remaining notes are on the crystal's structure and ground state.", "Another structure of this formula, one from Alexandria in space group I-42d, lies 18 meV per atom below the crystal.", "The ground state's bands, in r²SCAN+rVV10, touch or overlap only slightly, and that functional can close a real gap."]}, "run_times": {"this_property": ["The learned potential PET-OMat, first guess at the structure, which DFT may not use (4 atoms): 9 s on 4 vCPUs (AMD EPYC).", "The learned potential PET-OMat, screening and relaxations of candidate slabs, 3 runs (at most 112 atoms): from 42 s (1 face) to 3.5 min (12 faces) on 16 vCPUs, summing to 5.2 min.", "r²SCAN+rVV10 relaxation in a fixed cell, 4 runs (cell with vacuum): from 33 s (16 atoms, 54 k-points, 4 steps) to 1.8 min (32 atoms, 30 k-points, 7 steps) on 16 vCPUs (AMD EPYC), summing to 4.1 min.", "r²SCAN+rVV10 single point, 6 runs: from 11 s (8 atoms, 891 k-points) to 86 s (32 atoms, 63 k-points, cell with vacuum) on 16 vCPUs (AMD EPYC), summing to 3.9 min.", "r²SCAN+rVV10 single point, 2 runs (4 atoms): 31 s (1,755 k-points) and 57 s (1,701 k-points) on 4 vCPUs (AMD EPYC).", "r²SCAN+rVV10 single point with band energies, 4 runs (cell with vacuum): from 35 s (16 atoms, 117 k-points, bands at 26 k-points) to 2.1 min (32 atoms, 63 k-points, bands at 20 k-points) on 16 vCPUs (AMD EPYC), summing to 4.4 min.", "Together these used 4.8 vCPU-hours.", "These runs were for 4 cuts of its faces together."]}}